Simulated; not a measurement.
{"formula": "FeRhIr6", "space_group": "P4/mmm", "property": "magnetocrystalline anisotropy and orbital moments", "method": {"name": "r²SCAN with spin–orbit coupling, in the projected form, by second variation, summed by tetrahedra", "program": "dft", "known_error": "On 20 ferromagnetic metals in our tests, given their measured structures and orders, it had the measured easy direction for 16 and the anisotropy constant within a factor of two for 10, but another order can reverse its sign. r²SCAN has no unique form for spins that can tilt. On 60 random magnets with small cells, in the DFT code but with smearing, older PAW data and coarser k-meshes, the spin–orbit part in its multicollinear form, which we trust less, differed from the projected form's by a median of 21%, and had the other sign for 6. In the projected form, second variation came within 10% of self-consistent runs for 56 of the 58 of those that had both."}, "notes": ["In the calculated order, spins are opposed in half of the Fe–Fe pairs at 3.82 Å and in all at 5.40 Å. The real crystal's pattern can be another.", "The anisotropy is for 0 K, and includes the dipolar energy. We haven't tested the orbital moments against measurements.", "An element's sites are numbered as they come in the structure.", "The remaining notes are on the crystal's structure and ground state.", "r²SCAN puts the magnetic metals Cr, Fe and Co too low in energy beside many of their compounds, so one that has been made can seem unstable, most of all where that element is among its competing phases.", "r²SCAN can give a metal moments that are too large, or that the real one lacks, and can choose the wrong order."], "caution": "Some of these results are doubtful; see the notes after them.", "structure": {"cell": {"a": 3.819, "c": 7.64}, "sites": [["Fe", "1a", 0, 0, 0], ["Rh", "1b", 0, 0, 0.5], ["Ir", "1c", 0.5, 0.5, 0], ["Ir", "1d", 0.5, 0.5, 0.5], ["Ir", "4i", 0, 0.5, 0.2488]], "relaxed_in": "r²SCAN", "starting_structure": "a calculated one from the Alexandria database"}, "values": {"anisotropy_constant_MJ_per_m3": 0.22, "anisotropy_energy_meV_per_magnetic_atom": 0.16, "easy_axis": "c", "hard_axis": "b", "direction_is_clear_of_the_k_point_error": true, "orbital_moments_μB": {"spins along c": {"Fe": 0.094, "Rh": -0.001, "Ir3": -0.003}, "spins along a": {"Fe": 0.089, "Rh": 0.02, "Ir3": 0.001}}}, "ground_state": {"method": "r²SCAN", "program": "dft", "energy_above_hull_meV_per_atom": 25, "magnetic_order": "antiferromagnetic"}, "notes_on_the_results": {"notes": ["Spin–orbit coupling is added to the collinear state by second variation. In r²SCAN the spin moments within atomic spheres are Fe ±3.22; Ir3 ±0.04 and 0.00 μB.", "The easiest direction is c. Spins along a cost 0.156 meV per magnetic atom more, and along b, the hardest, 3.613. The barrier between the first two is K = 0.22 MJ/m³, to within about 0.10 from the k-points and how they are summed. The order has less symmetry than the crystal, and this is for the domain whose spins are reversed by the shortest step along b and kept by that along a.", "In meV per magnetic atom, the energy along a less that along c is made of +0.092 from spin–orbit coupling in second variation with smearing, +0.081 from removing the smearing and −0.017 from the dipolar fields between the atoms (without a sample's shape). Half the change in each element's spin–orbit energy is Fe +0.024, Rh −0.514, Ir +0.891. That splits what two elements cause together equally between them, and would add up to the first part if second order were exact. Here the shares add up to +0.401, which is far from it, so they are at best a rough guide to which element causes the anisotropy.", "Orbital moments are means over a site's atoms, projected on orthogonalised (Löwdin) atomic orbitals, in second variation, and positive where parallel to the atom's spin.", "The elements' parts add up to far more than the first part, as second order isn't enough, so second variation may be far off a self-consistent result.", "The dipolar part is summed over the spin density of the run without spin–orbit coupling. It leaves out each atom's field on itself, taking an atom to be all the points that lie nearest to it.", "In its projected form, r²SCAN sees the spin density only along the direction that is being tested, so a tilt of the spins away from that direction has no exchange field.", "The finest k-mesh has 6,750 points. The directions' energies are summed on it by tetrahedra, which have no smearing but converge more slowly with the k-mesh. The density, the spin and orbital moments and the elements' shares have a Gaussian smearing of 0.1 eV. The PAW data and the cutoff, of 627 eV, are the defaults of the DFT code."]}, "run_times": {"this_property": ["r²SCAN single point (16 atoms, 250 k-points, spin-polarised): 49 s on 8 vCPUs (Intel Xeon).", "NumPy and SciPy, dipolar sum over the spin density: 8 s on 8 vCPUs (Intel Xeon).", "r²SCAN single point with force-theorem magnetic anisotropy, continued from the converged state, 2 runs (16 atoms, 250 k-points, spin-polarised): 8.7 min (2,000-point k-mesh for the non-self-consistent bands) and 40 min (6,750-point k-mesh for the non-self-consistent bands) on 8 vCPUs (Intel Xeon).", "Together these used 6.6 vCPU-hours."]}}